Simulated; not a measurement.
{"formula": "LaAg", "space_group": "Pm-3m", "property": "relaxed structure and ground state", "method": {"name": "r²SCANh", "program": "dft", "in_general": "The crystal is relaxed with density functional theory in a plane-wave PAW code, using r²SCANh, a hybrid of r²SCAN with a tenth of exact exchange, with spin. DFT starts from a learned potential's guess (PET-MAD or PET-OMat) where that lies near the starting structure, and from the starting structure too where the guess goes far. A few collinear magnetic orders are tried wherever a moment survives, and the relaxation keeps the starting symmetry unless such an order lowers it. All this is at 0 K, for perfectly ordered crystals, without zero-point energy, spin–orbit coupling, a Hubbard U or long-range dispersion forces. Here r²SCAN relaxes each crystal first and searches its magnetic orders. r²SCANh then relaxes it again on a coarser k-mesh, and its energy is corrected to the usual mesh by the change that r²SCAN shows between the two. That leaves an error of about 2 meV per atom in an insulator, and up to 20 in a metal. Where both functionals give a crystal no moments and a gap of over 0.15 eV, and r²SCAN shows that the coarser mesh displaces its structure, that is corrected in the same way."}, "notes": ["r²SCANh began from r²SCAN's result, and ran on a coarser k-mesh. Its energy is corrected to the usual mesh by the change that r²SCAN shows between the two, which in a metal leaves it uncertain by 5 to 20 meV per atom."], "structure": {"cell": {"a": 3.825}, "sites": [["La", "1a", 0, 0, 0], ["Ag", "1b", 0.5, 0.5, 0.5]], "relaxed_in": "r²SCANh", "starting_structure": "a calculated one from the Materials Project", "before_relaxation": {"space_group": "Pm-3m", "cell": {"a": 3.811}, "sites": [["La", "1a", 0, 0, 0], ["Ag", "1b", 0.5, 0.5, 0.5]]}}, "values": {"volume_Å3_per_atom": 27.97, "density_g_per_cm3": 7.32, "formation_energy_eV_per_atom": -0.273, "band_gap_eV": 0.0, "magnetic_order": "none"}, "notes_on_the_results": {"notes": ["Relaxed LaAg: space group Pm-3m, 2 atoms in the primitive cell, 27.97 Å³ per atom, 7.32 g/cm³", "Neighbours: La has 8 Ag at 3.31 Å and 6 La at 3.82 Å. Ag has 8 La at 3.31 Å [cube]. The shortest Ag–Ag distance is 3.82 Å.", "Formation energy: −0.273 eV per atom, from double hcp La (space group P6_3/mmc) and fcc Ag (space group Fm-3m).", "Magnetism: no moments. No lower state with moments came from a search in r²SCAN.", "r²SCAN had relaxed the crystal to 27.79 Å³ per atom.", "Band gap (r²SCANh): none, so it is a metal."]}, "run_times": {"this_calculation": ["The learned potential PET-MAD, first guess at the structure, which DFT may not use (2 atoms): 10 s on 4 vCPUs (AMD EPYC).", "r²SCAN single point, 11 runs: from 1 s (2 atoms, 11×11×11 k-mesh, light settings) to 12 s (4 atoms, 512 k-points, spin-polarised, light settings) on 4 vCPUs, summing to 53 s.", "r²SCAN relaxation, 2 runs (2 atoms, 4 steps): 11 s (13×13×13 k-mesh) and 17 s (4,000 k-points) on 4 vCPUs (Intel Xeon 6975P-C).", "r²SCANh relaxation (2 atoms, 864 k-points, 3 steps): 65 s on 16 vCPUs (AMD EPYC).", "Together these used 23 vCPU-minutes."]}}